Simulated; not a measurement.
{"formula": "ZnBeSi2N4", "space_group": "I-4", "property": "phonon spectrum", "method": {"name": "harmonic phonons by finite displacements in r²SCAN", "program": "The DFT code for the forces and phonopy 4.13 for the interpolation, with our own scripts for the force constants and sums", "known_error": "In our tests of r²SCAN on insulators without moments, the highest optical frequency at Γ, without any longitudinal shift, was typically 1.3% from the measured one (91 crystals) and the entropy at 298 K 1.2% (62), with nine in ten within about 6 and 4%, but one soft polar mode was 30% too low."}, "notes": ["The force constants are from frozen waves at 10 distinct wavevectors, on a superlattice that is at least 11 Å across.", "The LO–TO splitting is from Born charges and ε∞ found by perturbation theory with r²SCAN.", "The optical frequencies at Γ are without the shift of the longitudinal modes.", "The sums over the modes are given whether or not the crystal survives to each temperature, and leave out anharmonicity and thermal expansion.", "An instability between the calculated wavevectors could be missed, as could a weak one to a uniform strain.", "The Debye temperature is that of a Debye spectrum with the same mean frequency, and can lie far from the usual one, which rests on the sound waves.", "The dispersion's lines are in the reciprocal axes of the conventional cell, and run from Γ up to the wave that doubles the primitive cell. A point with * is interpolated, which is least sure for the lowest branches, and can make a real mode imaginary. At ζ = 0 the longitudinal modes have their shift for that direction.", "Wavevectors q are in the reciprocal axes of the conventional cell.", "The remaining notes are on the crystal's structure and ground state.", "The gap in r²SCAN is typically 20 to 30% too narrow, by our tests."], "structure": {"cell": {"a": 4.24, "c": 8.256}, "sites": [["Zn", "2a", 0, 0, 0], ["Be", "2c", 0, 0.5, 0.25], ["Si", "2b", 0, 0, 0.5], ["Si", "2d", 0, 0.5, 0.75], ["N", "8g", 0.219, 0.2311, 0.6336]], "relaxed_in": "r²SCAN", "starting_structure": "a calculated one from the Open Quantum Materials Database"}, "values": {"has_imaginary_modes": false, "highest_frequency_cm-1": 1045, "optical_frequencies_at_gamma_cm-1": [243, 254, 254, 473, 473, 488, 534, 534, 579, 579, 609, 625, 655, 708, 734, 734, 772, 857, 857, 872, 895], "highest_longitudinal_frequency_at_gamma_cm-1": 1045, "frequencies_at_zone_boundary_cm-1": {"q = (1/2, 0, 1/2)": [162, 196, 202, 253, 304, 372, 397, 440, 448, 508, 541, 569, 575, 585, 605, 658, 695, 737, 760, 841, 872, 875, 926, 954], "q = (1/2, 1/2, 0)": [171, 171, 174, 282, 284, 313, 354, 408, 484, 526, 538, 549, 575, 600, 614, 662, 728, 749, 780, 790, 844, 890, 902, 930], "q = (0, 0, 1)": [171, 171, 190, 299, 299, 376, 376, 403, 422, 483, 534, 534, 599, 599, 603, 676, 732, 768, 768, 791, 857, 857, 976, 989]}, "dispersion_cm-1": {"(ζ, 0, 0)": {"ζ = 0": [0, 0, 0, 243, 254, 257, 473, 475, 488, 534, 545, 579, 609, 612, 625, 655, 708, 734, 772, 796, 857, 872, 895, 1007], "ζ = 1/4*": [118, 124, 166, 244, 265, 272, 424, 473, 492, 535, 546, 557, 590, 607, 623, 657, 701, 733, 765, 818, 863, 878, 895, 991], "ζ = 1/2": [164, 192, 200, 289, 297, 329, 389, 440, 463, 532, 541, 556, 571, 595, 606, 650, 697, 733, 759, 848, 872, 880, 915, 961], "ζ = 3/4*": [169, 181, 196, 306, 310, 352, 385, 401, 464, 501, 536, 548, 575, 587, 612, 654, 705, 753, 760, 838, 863, 872, 958, 960], "ζ = 1": [171, 171, 190, 299, 299, 376, 376, 403, 422, 483, 534, 534, 599, 599, 603, 676, 732, 768, 768, 791, 857, 857, 976, 989]}, "(ζ, ζ, 0)": {"ζ = 0": [0, 0, 0, 243, 254, 257, 473, 475, 488, 534, 545, 579, 609, 612, 625, 655, 708, 734, 772, 796, 857, 872, 895, 1007], "ζ = 1/8*": [68, 94, 135, 243, 253, 268, 442, 471, 498, 534, 550, 558, 583, 624, 632, 660, 704, 734, 771, 799, 859, 875, 894, 1000], "ζ = 1/4": [127, 160, 203, 253, 265, 300, 399, 439, 487, 531, 544, 552, 580, 614, 627, 676, 696, 740, 766, 804, 859, 880, 893, 979], "ζ = 3/8*": [162, 174, 191, 261, 298, 322, 364, 403, 484, 528, 543, 551, 573, 611, 614, 668, 714, 751, 764, 801, 850, 887, 895, 949], "ζ = 1/2": [171, 171, 174, 282, 284, 313, 354, 408, 484, 526, 538, 549, 575, 600, 614, 662, 728, 749, 780, 790, 844, 890, 902, 930]}, "(0, 0, ζ)": {"ζ = 0": [0, 0, 0, 245, 254, 254, 473, 473, 488, 534, 534, 579, 579, 625, 652, 686, 708, 734, 734, 801, 857, 857, 872, 1045], "ζ = 1/4*": [70, 70, 92, 249, 255, 255, 460, 460, 485, 535, 535, 583, 583, 613, 639, 685, 712, 739, 739, 798, 857, 857, 887, 1041], "ζ = 1/2": [128, 128, 162, 263, 263, 271, 430, 430, 475, 535, 535, 573, 591, 591, 619, 681, 722, 751, 751, 793, 857, 857, 917, 1029], "ζ = 3/4*": [162, 162, 186, 283, 283, 335, 396, 396, 460, 514, 534, 534, 597, 597, 607, 678, 729, 763, 763, 792, 857, 857, 951, 1009], "ζ = 1": [171, 171, 190, 299, 299, 376, 376, 403, 422, 483, 534, 534, 599, 599, 603, 676, 732, 768, 768, 791, 857, 857, 976, 989]}}, "density_of_states": {"bin_width_cm-1": 100, "percent_of_modes": [0, 11, 9, 9, 9, 19, 12, 10, 13, 7, 0]}, "mean_frequency_cm-1": 558, "mean_frequency_by_element_cm-1": {"Zn": 215, "Be": 546, "Si": 533, "N": 660}, "debye_temperature_of_the_mean_frequency_K": 1071, "widest_gap_cm-1": 35, "branch_groups": [{"branches": 3, "range_cm-1": [0, 206], "kinetic_energy_percent": {"Zn": 79, "N": 11}}, {"branches": 21, "range_cm-1": [241, 1045], "kinetic_energy_percent": {"N": 56, "Si": 27, "Be": 14}}], "zero_point_energy_meV_per_atom": 103.9, "vibrational_free_energy_meV_per_atom": {"50 K": 104, "100 K": 103, "200 K": 100, "298 K": 92, "600 K": 40, "1000 K": -80}, "vibrational_entropy_J_per_K_mol_atoms": {"50 K": 0.2, "100 K": 1.4, "200 K": 5.5, "298 K": 10.1, "600 K": 22.8, "1000 K": 34.3}, "isochoric_heat_capacity_J_per_K_mol_atoms": {"50 K": 0.7, "100 K": 3.2, "200 K": 9.2, "298 K": 14.3, "600 K": 21.1, "1000 K": 23.4}, "isochoric_specific_heat_at_298_K_J_per_g_K": 0.612, "mean_on_site_force_constant_N_per_m": {"Zn": 223, "Be": 166, "Si": 558, "N": 395}, "rms_displacement_along_one_axis_at_298_K_Å": {"Zn": 0.061, "Be": 0.07, "Si": 0.05, "N": 0.057}, "rms_displacement_along_one_axis_at_0_K_Å": {"Zn": 0.037, "Be": 0.061, "Si": 0.038, "N": 0.047}, "rms_displacement_by_axis_at_298_K_Å": {"Zn": {"c": 0.064, "perpendicular to c": 0.059}, "Be": {"c": 0.07, "perpendicular to c": 0.071}, "Si": {"c": 0.049, "perpendicular to c": 0.05}, "N": {"c": 0.057, "perpendicular to c": 0.056}}}, "ground_state": {"method": "r²SCAN", "program": "dft", "energy_above_hull_meV_per_atom": 51, "magnetic_order": "none"}, "notes_on_the_results": {"notes": ["The zone's boundary is listed only where a wave doubles the cell. The softest mode there has 82% of its kinetic energy on Zn, and moves the atoms mostly along c. Zn moves furthest."]}, "run_times": {"this_property": ["r²SCAN single point, 59 runs: from 8 s (8 atoms, 128 k-points) to 18 s (16 atoms, 64 k-points) on 4 vCPUs (AMD EPYC), summing to 14 min.", "r²SCAN single point, 73 runs (32 atoms, 32 k-points): 6 to 13 s each on 16 vCPUs, summing to 11 min.", "r²SCAN DFPT permittivity and Born charges with their ground state (8 atoms, 128 k-points, further k-points of its own for the field's response): 13 s on 4 vCPUs (AMD EPYC).", "phonopy, phonon spectrum and thermal properties from given force constants (8 atoms): 5 s on 4 vCPUs (Intel Xeon).", "phonopy, phonon density of states from given force constants (8 atoms): 4 s on 4 vCPUs (Intel Xeon).", "phonopy, phonon dispersion from given force constants (8 atoms): 2 s on 4 vCPUs (Intel Xeon).", "Together these used 3.9 vCPU-hours."]}}